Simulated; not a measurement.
{"formula": "Ti4CoAu", "space_group": "P4/mmm", "property": "magnetic ground state among collinear orders", "method": {"name": "r²SCAN", "program": "dft", "known_error": "On metals of V to Ni other than oxides and halides in our tests, it told rightly whether a magnet has a net moment or is an antiferromagnet in 82 of 96, made strong magnets' net moments 14% too large on average, and gave moments to 13 of 22 that have no magnetic order. Its competing phases and elements may have used any of our builds. Put on one zero, their energies agreed within 0.13 meV per atom in nine of ten, but about one magnetic run in fifty ended in another state."}, "notes": ["The moments are spins alone, and a site's is that within a sphere whose radius is about 0.4 of its atom's shortest bond.", "A label such as Ti1 counts that element's sites, in the structure's order.", "The values with spin–orbit coupling rest on a further run, with no atom moved and the spins started along c. All the others leave it out.", "The polarisation is averaged over about 0.1 eV.", "Moments that are too large can reverse the polarisation's sign, as they do in iron.", "r²SCAN puts the magnetic metals Cr, Fe and Co too low in energy beside many of their compounds, so one that has been made can seem unstable, most of all where that element is among its competing phases.", "In our tests r²SCAN made most magnetic metals' net moments too large, a few by over half. A weak moment can be several times too large, and even a large one may not be real."], "caution": "Some of these results are doubtful; see the notes after them.", "values": {"magnetic_order": "ferromagnetic", "kind_of_order_is_decided_in_this_method": false, "net_moment_μB_per_formula_unit": 0.49, "magnetisation_T": 0.06, "site_moments_μB": {"Ti1": -0.05, "Ti2": -0.16, "Co": 1.22}, "spin_polarisation_at_fermi_level_percent": 4, "with_spin_orbit": {"sizes_of_spin_moments_μB": {"Ti": 0.12, "Co": 1.22}, "net_spin_moment_μB_per_formula_unit": 0.44}, "without_it_on_the_same_k_points": {"sizes_of_spin_moments_μB": {"Ti": 0.12, "Co": 1.22}, "net_spin_moment_μB_per_formula_unit": 0.44}, "list_of_orders": [{"order": "parallel spins", "energy_meV_per_magnetic_atom": 0}, {"order": "spins opposed in none of the Co–Co pairs at 2.99 Å, none at 4.23 Å and all at 10.52 Å", "energy_meV_per_magnetic_atom": 0.7}, {"order": "spins opposed in 1/4 of the Co–Co pairs at 2.99 Å, half at 4.23 Å and none at 10.52 Å", "energy_meV_per_magnetic_atom": 51}, {"order": "spins opposed in half of the Co–Co pairs at 2.99 Å, all at 4.23 Å and none at 10.52 Å", "energy_meV_per_magnetic_atom": 63}, {"order": "spins opposed in all of the Co–Co pairs at 2.99 Å, none at 4.23 Å and none at 10.52 Å", "energy_meV_per_magnetic_atom": 118}]}, "structure": {"cell": {"a": 2.991, "c": 10.516}, "sites": [["Ti", "2g", 0, 0, 0.3179], ["Ti", "2h", 0.5, 0.5, 0.1424], ["Co", "1a", 0, 0, 0], ["Au", "1d", 0.5, 0.5, 0.5]], "relaxed_in": "r²SCAN", "starting_structure": "a calculated one from the Open Quantum Materials Database"}, "ground_state": {"method": "r²SCAN", "program": "dft", "energy_above_hull_meV_per_atom": 73}, "notes_on_the_results": {"notes": ["By their coarse meshes of k-points, the list's energies can be several meV off.", "The magnetic order is undecided, since the lowest states are too close to rank with confidence. One of them has opposed spins and no net moment, and the values are for another.", "This is the lowest state found from nine collinear starts. The list's distances and energies, per Co, are from rougher runs with fewer k-points, on the structure relaxed from parallel spins. With the two compared states relaxed and with the full k-points, the best other state lies 2.3 meV per Co higher. The list leaves out further states, from +69 up."]}}